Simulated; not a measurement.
{"film": "amorphous Ga–Zn oxide (Ga:Zn = 5:1)", "defect": "one F in place of an O", "method": "Plane-wave PAW DFT in our DFT code, at the one k-point (¼, ¼, ¼) and at the film's own fixed lattice. r²SCAN found the structures, with the middle of a smooth cutoff at 330 eV in the searches and then at 540 eV. HSE06, DD-PBE0 and HISS are single points at those structures, at 510 eV. DD-PBE0 has 1/ε∞ = 0.309 of exact exchange, by the film's calculated ε∞, and HISS is a double range-separated hybrid. An even number of electrons was relaxed without spin, and then tested for a lower magnetic state in r²SCAN, but not in the hybrids. \"HSE06, relaxed\" is no single point, but has each structure converged again in HSE06. At each charge DFT relaxed starting structures about the site. Where a first round of those gave a form of the wanted sort, with an even number of electrons, a learned potential proposed more. The lowest form of that sort was taken, which needn't be the lowest in the cell. Where hops were searched, it then settled, step by step, into any lower minimum that it reaches with its charge kept, either over less than 0.2 eV or, if that minimum is no hop away, by a way no higher than its lowest hop. The film wasn't annealed about it. At +1 it's the ion F⁻ at the chosen O's site, or within 2.5 Å of it. At −1, r²SCAN searched for a form that traps two further electrons on metals, of which one lies within 4.2 Å of that site or of the ion. Where there is none, or the level (+1/−1) lies over the conduction edge, it's a shallow donor as far as this search shows, and any such trap is at most metastable. Its starts had the ion at or beside its site, so that form and level are for an ion that has had no time to diffuse away. Parting into a neutral vacancy and a distant ion is often lower, and is estimated apart, where both were calculated. That adds the vacancy's formation energy to that of the added ion that is its cell's lowest in r²SCAN, with no interaction or barrier. Charge 0 wasn't searched, since all three traps of one electron that we tested gave it to the band in a larger cell. A formation energy has the Fermi level at the same method's conduction edge, counts F from ½F₂ and O from ½O₂ at rest, and has Kumagai and Oba's correction for a charge's images. A level (q/q′) is the Fermi level at which those charges' lowest forms tie. Unless they say otherwise, levels are counted from the same method's conduction edge in the perfect cell, with its atoms at rest, so a positive one is in the band. The valence edge is that cell's highest filled level, and a level under it means that the holes would rather be in the band. Two charges' forms may lie at different places, and what is calculated from both then includes the energy of that move. A site that has no such form, as one that traps nothing, has no value. Two sites that lead to one form count once. Each quantity is over the sites that have it in all the methods shown, if there are at least four, and a method that lacks over a fifth of its sites isn't shown. Any groups are by the metals about the defect's anion, or for a level or a filling about the O that was taken out.", "film's_making": "The film is modelled by 8 cubic, periodic and stoichiometric cells of 174 atoms, with no surface and no hydrogen of their own. A learned potential cooled each from a melt, at 10 K/ps from 1,900 to 700 K, at no pressure. r²SCAN relaxed the cells to zero pressure, though a cube keeps a shear stress of about 1 GPa, and aged them: it put a vacancy (neutral, and +2) or a proton at each O, or a hydride beside each metal atom, relaxed, undid that and relaxed again, and kept any form that was over 0.04 eV lower with no O–O or metal–metal bond. A wider search can still find lower ones. A sputtered or ALD film isn't made so, and its structure may differ.", "known_errors": {"levels": "At 30 sites of ten such defects in three compositions, r²SCAN's search was repeated with up to twice the starts and other random shakes. Of their 55 forms, 51 kept their energy within 0.05 eV. The other four differed by 0.3 to 0.5 eV (20 to 35% of r²SCAN's mean gap), two each way, so a search can miss a lower form. The two that fell were among the five traps beside F or Cl, so the level (+1/−1) may well be too high, there by 0.15 eV. In cells four times as large, relaxed again in r²SCAN at the lower cutoff and with no new search, 55 formation energies moved by 0.13 eV, and 39 levels by 0.12 (root mean squares; both about 9% of that gap). Those of charged added O, of two holes and of two trapped electrons moved by up to 0.5. At the same structures, 16 r²SCAN levels differed in VASP by 0.04 eV, and 47 formation energies by 0.08 (root mean squares; 3 and 6% of that gap). From each method's conduction edge, 27 two-electron levels of added O, and of N, F or Cl in an O's place, lay on average 0.60 eV higher in r²SCAN than in the RPA with G₀W₀'s edge, and 0.42 higher in HSE06 (20 and 14% of G₀W₀'s gap). DD-PBE0's and HISS's differed from the RPA's by 2 and 4% of it (root mean squares)."}, "lab_check": {"levels": "No energy or level of this defect in an amorphous film was compared with a measurement, so those and their trends with composition are unchecked. In crystals, the enthalpies of making ZnF₂ and GaF₃ from their metals' oxides and F₂, with O₂ given off, were compared with measured ones, at 298 K and with r²SCAN's harmonic modes. HSE06's were 2.5% off (0.05 eV for each F; a root mean square), within our bar of 0.2 eV, r²SCAN's and DD-PBE0's 3%, and HISS's 6%. In crystalline In₂O₃ and ZnO, r²SCAN's search found no form that traps further electrons. That agrees with measured films of In₂O₃ and (Mg,Zn)O, in which F is a shallow donor, though most of their F gives no carrier. HSE06's gap of amorphous InGaZnO₄ is 21% under measured ones, and DD-PBE0's and HISS's are 8 to 9% over."}, "density_g/cm³": 5.2, "sites": "16 in 8 cells, each an O that was chosen at random, apart from its cell's others", "of_which_are_in_a_lower_form_of_their_cell,_to_which_the_defect_led,_and_needn't_be_typical": 1, "of_which_had_their_hops_searched,_and_so_could_settle_lower": 16, "mean_gap_eV": {"r²SCAN": 2.21, "HSE06": 3.42, "DD-PBE0": 4.73, "HISS": 4.4, "HSE06, relaxed": 3.45}, "sites_with_a_form_from_r²SCAN's_search,_by_charge": {"+1": 16, "−1": 16}, "sites_with_both_even_charges,_by_the_stablest_at_the_conduction_edge": {"r²SCAN": {"+1": 15, "−1": 1}, "HSE06": {"+1": 11, "−1": 5}, "DD-PBE0": {"−1": 16}, "HISS": {"−1": 12, "+1": 4}, "HSE06, relaxed": {"+1": 10, "−1": 5}}, "the level (+1/−1) from the conduction edge, in eV": {"sites": 15, "mean": {"r²SCAN": 0.31, "HSE06": 0.06, "DD-PBE0": -0.46, "HISS": -0.26, "HSE06, relaxed": 0.04}, "standard_deviation": {"r²SCAN": 0.24, "HSE06": 0.25, "DD-PBE0": 0.25, "HISS": 0.27, "HSE06, relaxed": 0.25}, "least": {"r²SCAN": -0.17, "HSE06": -0.42, "DD-PBE0": -0.93, "HISS": -0.71, "HSE06, relaxed": -0.45}, "most": {"r²SCAN": 0.64, "HSE06": 0.44, "DD-PBE0": -0.05, "HISS": 0.21, "HSE06, relaxed": 0.42}, "HSE06's_mean_by_the_metals": {"Ga2Zn": "0.12 at 4 sites", "Ga3": "0.04 at 11 sites"}}, "the formation energy at charge +1, in eV": {"sites": 16, "mean": {"r²SCAN": -0.17, "HSE06": 0.12, "DD-PBE0": 0.65, "HISS": 0.53, "HSE06, relaxed": 0.14}, "standard_deviation": {"r²SCAN": 0.39, "HSE06": 0.4, "DD-PBE0": 0.39, "HISS": 0.41, "HSE06, relaxed": 0.39}, "least": {"r²SCAN": -0.62, "HSE06": -0.39, "DD-PBE0": 0.1, "HISS": -0.13, "HSE06, relaxed": -0.36}, "most": {"r²SCAN": 0.68, "HSE06": 0.94, "DD-PBE0": 1.44, "HISS": 1.3, "HSE06, relaxed": 0.96}, "HSE06's_mean_by_the_metals": {"Ga2": "0.18 at 9 sites", "Ga3": "0.36 at 3 sites"}}, "the formation energy at charge −1, in eV": {"sites": 15, "mean": {"r²SCAN": 0.48, "HSE06": 0.27, "DD-PBE0": -0.23, "HISS": 0.04, "HSE06, relaxed": 0.25}, "standard_deviation": {"r²SCAN": 0.42, "HSE06": 0.42, "DD-PBE0": 0.42, "HISS": 0.42, "HSE06, relaxed": 0.43}, "least": {"r²SCAN": -0.27, "HSE06": -0.47, "DD-PBE0": -0.96, "HISS": -0.64, "HSE06, relaxed": -0.52}, "most": {"r²SCAN": 1.2, "HSE06": 0.99, "DD-PBE0": 0.5, "HISS": 0.81, "HSE06, relaxed": 0.97}, "HSE06's_mean_by_the_metals": {"Ga2": "0.30 at 9 sites", "GaZn": "0.06 at 3 sites"}}, "the Fermi level at which the ion at charge +1 would take two electrons and part into a neutral vacancy and a distant ion, from the conduction edge, in eV": {"sites": 13, "mean": {"r²SCAN": 0.14, "HSE06": -0.09, "DD-PBE0": -0.6, "HISS": -0.4, "HSE06, relaxed": -0.11}, "standard_deviation": {"r²SCAN": 0.3, "HSE06": 0.3, "DD-PBE0": 0.31, "HISS": 0.31, "HSE06, relaxed": 0.31}, "least": {"r²SCAN": -0.41, "HSE06": -0.67, "DD-PBE0": -1.21, "HISS": -1.05, "HSE06, relaxed": -0.7}, "most": {"r²SCAN": 0.61, "HSE06": 0.37, "DD-PBE0": -0.15, "HISS": 0.03, "HSE06, relaxed": 0.34}, "HSE06's_mean_by_the_metals": {"Ga2Zn": "-0.14 at 4 sites", "Ga3": "-0.12 at 8 sites"}}, "the energy of filling the same site's vacancy from ½F₂, from charge 0 to +1, with electrons at the conduction edge, in eV": {"sites": 10, "mean": {"r²SCAN": -4.1, "HSE06": -3.64, "DD-PBE0": -3.22, "HISS": -3.61, "HSE06, relaxed": -3.61}, "standard_deviation": {"r²SCAN": 0.57, "HSE06": 0.57, "DD-PBE0": 0.57, "HISS": 0.59, "HSE06, relaxed": 0.57}, "least": {"r²SCAN": -4.74, "HSE06": -4.29, "DD-PBE0": -3.9, "HISS": -4.34, "HSE06, relaxed": -4.27}, "most": {"r²SCAN": -2.99, "HSE06": -2.52, "DD-PBE0": -2.08, "HISS": -2.4, "HSE06, relaxed": -2.49}, "HSE06's_mean_by_the_metals": {"Ga2Zn": "-3.38 at 3 sites", "Ga3": "-3.66 at 6 sites"}, "note": "Those that have it needn't be typical."}, "the energy of filling the same site's vacancy from ½F₂, from charge +2 to +1, with electrons at the conduction edge, in eV": {"sites": 10, "mean": {"r²SCAN": -5.09, "HSE06": -5.17, "DD-PBE0": -5.83, "HISS": -5.92, "HSE06, relaxed": -5.19}, "standard_deviation": {"r²SCAN": 0.39, "HSE06": 0.43, "DD-PBE0": 0.47, "HISS": 0.55, "HSE06, relaxed": 0.42}, "least": {"r²SCAN": -5.83, "HSE06": -5.98, "DD-PBE0": -6.7, "HISS": -6.86, "HSE06, relaxed": -5.98}, "most": {"r²SCAN": -4.52, "HSE06": -4.58, "DD-PBE0": -5.13, "HISS": -5.01, "HSE06, relaxed": -4.61}, "HSE06's_mean_by_the_metals": {"Ga2Zn": "-4.93 at 3 sites", "Ga3": "-5.15 at 6 sites"}, "note": "Those that have it needn't be typical."}}